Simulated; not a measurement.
{"formula": "Ba2RuIrGe2", "space_group": "P-4m2", "property": "electric field gradients and quadrupole couplings", "method": {"name": "r²SCAN+rVV10", "program": "dft", "known_error": "These runs use's own PAW data, which differ from the ground state's."}, "notes": ["The gradients are for atoms at rest. Vzz is the tensor's principal value of largest size. A coupling is the size of eQVzz/h, for the isotope's tabulated quadrupole moment Q (Stone, IAEA, INDC(NDS)-0833, 2021).", "Spin–orbit coupling is left out, which can move the gradients at and beside Ir. In our tests it moved some heavy elements' by next to nothing, and Bi's in Bi₂Se₃ by over half."], "caution": "Some of these results are doubtful; see the notes after them.", "values": {"sites": {"Ba": {"Vzz_1e21_V_per_m2": -2.11, "asymmetry": 0.39, "isotope": "137Ba", "quadrupole_coupling_size_MHz": 12.0, "highest_NQR_line_MHz": 6.15}, "Ru": {"Vzz_1e21_V_per_m2": 3.31, "asymmetry": 0.0, "isotope": "101Ru", "quadrupole_coupling_size_MHz": 36.8, "highest_NQR_line_MHz": 11.0}, "Ir": {"Vzz_1e21_V_per_m2": 16.3, "asymmetry": 0.0, "Vzz_axis": "along c", "isotope": "191Ir", "quadrupole_coupling_size_MHz": 321, "highest_NQR_line_MHz": 161}, "Ge": {"Vzz_1e21_V_per_m2": -0.99, "asymmetry": 1.0, "isotope": "73Ge", "quadrupole_coupling_size_MHz": 4.67, "highest_NQR_line_MHz": 0.712}}}, "structure": {"cell": {"a": 4.318, "c": 8.261}, "sites": [["Ba", "2g", 0, 0.5, 0.3093], ["Ru", "1a", 0, 0, 0], ["Ir", "1b", 0.5, 0.5, 0], ["Ge", "2g", 0, 0.5, 0.8527]], "relaxed_in": "r²SCAN+rVV10", "starting_structure": "a calculated one from the Open Quantum Materials Database"}, "ground_state": {"method": "r²SCAN+rVV10", "program": "dft", "energy_above_hull_meV_per_atom": 2, "magnetic_order": "none"}, "notes_on_the_results": {"notes": ["By Löwdin's projections in the DFT code, Ir's d orbitals hold 8.08 electrons, and dxy + dx²−y² − (dxz + dyz)/2 − dz² is −0.21, with z along the axis of Vzz. These counts move charge from anions to cations, so they compare only between sites with like neighbours, and to about 0.03 electron. A positive imbalance makes Vzz more positive, but uneven p orbitals, which aren't counted, often outweigh it.", "The gradient at Ir is less sure than the known error says.", "At Ba, Ru and Ge, a coarser mesh of k-points may change the gradient by up to a quarter, or by 0.04 × 10²¹ V/m² where it is small.", "Where the asymmetry is near 1, Vzz's sign and axis say little."]}, "run_times": {"this_property": ["r²SCAN+rVV10 single point with electric field gradients (6 atoms, 2,560 k-points): 98 s on 4 vCPUs (Intel Xeon).", "r²SCAN+rVV10 single point with electric field gradients on a coarser k-mesh as a check (6 atoms, 1,210 k-points): 37 s on 4 vCPUs (Intel Xeon).", "r²SCAN+rVV10 single point (6 atoms, 576 k-points): 29 s on 4 vCPUs (AMD EPYC).", "Together these used 11 vCPU-minutes."]}}